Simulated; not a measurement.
{"formula": "W3MoTe4Se4", "space_group": "P3m1", "property": "Bader charges", "method": {"name": "r²SCAN+rVV10, with Bader's analysis of the density", "program": "our DFT code", "known_error": "In our tests on over 100 crystals, our DFT code's and VASP's mean charges of an element differed by 0.01 e in the median, and by about 0.3 e at most, in perchlorates, where our DFT code's match a calculation with all the electrons."}, "notes": ["Sites are numbered by element in the order of the structure's list, and are given only where an element's atoms differ by 0.05 e or more.", "A Bader charge is not an oxidation state: in a salt it's usually smaller, and in an alloy it also counts how the atoms share the space.", "Our own script averages the atoms' charges, and gives any maximum of the density on a bond between two like atoms of a non-metal or metalloid to those atoms.", "The values leave out spin–orbit coupling.", "The remaining notes are on the crystal's structure and ground state.", "The ground state's two gaps alone don't show whether spin–orbit coupling has inverted the bands.", "With spin–orbit coupling a gap in r²SCAN+rVV10 is usually too narrow, unless the bands are inverted, so it needn't be nearer the real one than the gap without."], "caution": "The crystal's structure or ground state is in some doubt; see the notes after the results.", "values": {"mean_charges_e": {"W": 0.86, "Mo": 1.1, "Te": -0.34, "Se": -0.58}, "charges_of_unlike_sites_e": {"W1": 0.69, "W2": 1.2, "W3": 0.69, "Se1": -0.56, "Se2": -0.55, "Se3": -0.6, "Se4": -0.61}, "mean_basin_volumes_Å3": {"W": 15.8, "Mo": 14.4, "Te": 28.5, "Se": 25.2}}, "structure": {"cell": {"a": 3.415, "c": 27.37}, "sites": [["W", "1a", 0, 0, 0], ["W", "1a", 0, 0, 0.4854], ["W", "1b", "1/3", "2/3", 0.7357], ["Mo", "1b", "1/3", "2/3", 0.2493], ["Te", "1a", 0, 0, 0.6681], ["Te", "1a", 0, 0, 0.8033], ["Te", "1b", "1/3", "2/3", 0.0676], ["Te", "1b", "1/3", "2/3", 0.9324], ["Se", "1a", 0, 0, 0.19], ["Se", "1a", 0, 0, 0.3086], ["Se", "1b", "1/3", "2/3", 0.426], ["Se", "1b", "1/3", "2/3", 0.5449]], "relaxed_in": "r²SCAN+rVV10", "starting_structure": "a calculated one from the Alexandria database"}, "ground_state": {"method": "r²SCAN+rVV10", "program": "our DFT code", "energy_above_hull_meV_per_atom": 61, "magnetic_order": "none"}, "notes_on_the_results": {"notes": ["The remaining notes are on the crystal's structure and ground state.", "In r²SCAN+rVV10, a gap as narrow as this crystal's is often half the real one, or less."]}, "run_times": {"this_property": ["Our DFT code, r²SCAN+rVV10 single point with Bader charges (12 atoms, 144 k-points): 69 s on 4 vCPUs (AMD EPYC)."]}}